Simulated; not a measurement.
{"formula": "Li7O2Br3", "space_group": "I4/mmm", "property": "Bader charges", "method": {"name": "r²SCAN, with Bader's analysis of the density", "program": "our DFT code", "known_error": "In our tests on over 100 crystals, our DFT code's and VASP's mean charges of an element differed by 0.01 e in the median, and by about 0.3 e at most, in perchlorates, where our DFT code's match a calculation with all the electrons."}, "notes": ["A Bader charge is not an oxidation state: in a salt it's usually smaller, and in an alloy it also counts how the atoms share the space.", "Our own script averages the atoms' charges, and gives any maximum of the density on a bond between two like atoms of a non-metal or metalloid to those atoms.", "The remaining notes are on the crystal's structure and ground state.", "The gap in r²SCAN is typically 20 to 30% too narrow, by our tests."], "values": {"mean_charges_e": {"Li": 0.9, "O": -1.74, "Br": -0.93}, "mean_basin_volumes_Å3": {"Li": 3.4, "O": 18.5, "Br": 35.4}}, "structure": {"cell": {"a": 3.931, "c": 21.619}, "sites": [["Li", "2a", 0, 0, 0], ["Li", "4e", 0, 0, 0.1785], ["Li", "8g", 0, 0.5, 0.0923], ["O", "4e", 0, 0, 0.0912], ["Br", "2b", 0, 0, 0.5], ["Br", "4e", 0, 0, 0.3119]], "relaxed_in": "r²SCAN", "starting_structure": "a calculated one from the Materials Project"}, "ground_state": {"method": "r²SCAN", "program": "our DFT code", "energy_above_hull_meV_per_atom": 23, "magnetic_order": "none"}, "run_times": {"this_property": ["Our DFT code, r²SCAN single point with Bader charges (12 atoms, 256 k-points): 7 s on 4 vCPUs (AMD EPYC)."]}}